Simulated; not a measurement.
{"formula": "Fe3Sb", "space_group": "Fm-3m", "property": "magnetic moments under pressure", "method": {"name": "r²SCAN, from cells of slightly less and more volume with the shape and atoms relaxed, at 0 K", "program": "dft", "known_error": "In our tests of r²SCAN on three strongly magnetic metals, the net moment's fall with pressure was within 12% of the measured one in two of them, but three times too small in YFe₂, and in 29 crystals whose d ln m/d ln V was 1 or more, another meta-GGA found no magnetic order in half, and typically differed by a factor of two in the rest."}, "notes": ["The values leave out spin–orbit coupling.", "The remaining notes are on the crystal's structure and ground state.", "r²SCAN puts the magnetic metals Cr, Fe and Co too low in energy beside many of their compounds, so one that has been made can seem unstable, most of all where that element is among its competing phases.", "r²SCAN can give a metal moments that are too large, or that the real one lacks, and can choose the wrong order."], "caution": "The crystal's structure or ground state is in some doubt; see the notes after the results.", "structure": {"cell": {"a": 6.005}, "sites": [["Fe", "4a", 0, 0, 0], ["Fe", "8c", 0.25, 0.25, 0.25], ["Sb", "4b", 0.5, 0.5, 0.5]], "relaxed_in": "r²SCAN", "starting_structure": "a calculated one from the Open Quantum Materials Database"}, "values": {"log_moment_slope_with_log_volume": 0.97, "hydrostatic_bulk_modulus_GPa": 135}, "ground_state": {"method": "r²SCAN", "program": "dft", "energy_above_hull_meV_per_atom": 150, "magnetic_order": "ferromagnetic"}, "notes_on_the_results": {"notes": ["With 2% less and more volume (steps of 0.02 in ln V), and the shape and atoms relaxed, in the same magnetic order, the pressure changes by +2.75 and −2.64 GPa, which is a bulk modulus of 135 GPa.", "The integral of the spin density's size, which is 2.04 μB per atom, changes by −2.10% when squeezed and by +1.77% when stretched, so d ln m/d ln V is 0.97. The net moment changes by −0.155 and +0.124 μB per formula unit.", "The remaining notes are on the crystal's structure and ground state.", "Another structure of this formula, one from the Materials Project in space group P6_3/mmc, lies 77 meV per atom below the crystal."]}, "run_times": {"this_property": ["r²SCAN relaxation in a fixed cell, 3 runs (4 atoms, 16×16×16 k-mesh, spin-polarised, 1 step): 4 to 7 s each on 16 vCPUs, summing to 17 s."]}}